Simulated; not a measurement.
{"formula": "MgMoO4", "space_group": "P2/c", "property": "point defect", "of": {"defect": "interstitial H"}, "method": {"name": "r²SCAN supercell at one k-point, searched from several starting structures in PBEsol, corrected for its size, and set against HSE06's band edges", "program": "VASP 6.6.1, with our DFT code for the band edges and the permittivity, and pydefect 0.10.1 for the correction", "known_error": "This sort of defect wasn't checked systematically, but donors' levels deeper than 0.1 eV were 0.4 eV from measured ones on average, and anion vacancies' 0.6 eV; formation energies were 0.5 eV off for Schottky and Frenkel pairs, nearly all in halides, and a like calculation of neutral oxygen vacancies was 0.8 eV off."}, "notes": ["Charges from +1 to −1 were calculated, in a supercell of 96 atoms whose images lie 11.0 Å apart. There, at one mean-value k-point, away from Γ, VASP relaxed twelve defect structures with PBEsol, and then, with r²SCAN, the best at each charge that the defect held. A relaxation stops, often at its first step in the second functional, once it is predicted to gain under 4 meV more in the first or 8 meV in the second, and that gain is counted. One that runs out of steps may have up to 50 meV left. The size correction (after Kumagai and Oba) uses a static permittivity of 11.3 to 19.8 by axis.", "Only its likeliest places were calculated, so a lower one may have been missed. Only the nearest neighbours are listed, so longer bonds may be left out. In such a compound of Mo, HSE06's gap may be too wide as well as too narrow, and the levels' depths err with it. The edges' error also passes into the formation energies of charged states, and of those with a shallow or localised carrier.", "The remaining notes are on the crystal's structure and ground state.", "The gap in r²SCAN is typically 20 to 30% too narrow, by our tests."], "caution": "The crystal's structure or ground state is in some doubt; see the notes after the results.", "values": {"host_band_gap_eV": 3.95, "stable_charges": [1, 0], "further_charges_may_be_stable": true, "transition_levels": [{"charges": "+1/0", "above_valence_band_eV": 3.06, "below_conduction_band_eV": 0.89, "kind": "electron localised at the defect"}], "formation_energy_with_fermi_level_at_valence_band_top_eV": {"+1": -2.65, "0": 0.41}, "formation_energy_with_fermi_level_in_mid_gap_eV": -0.68, "growth_for_these_energies": {"favours_the_defect": "most", "chemical_potentials_from_elements_at_0_K_eV": {"H": -0.71}, "in_equilibrium_with": ["H₂ gas at 1000 K and 1 bar"]}, "unpaired_electrons": {"+1": 0, "0": 1}, "capture_of_a_carrier": {"charge_before": 0, "captures": "hole", "zero_phonon_line_eV": 3.06, "relaxation_energy_eV": 0.85, "mean_phonon_energy_meV": 84, "huang_rhys_factor": 10.1, "classical_barrier_to_nonradiative_capture_eV": 1.45, "emission_peak_if_radiative_eV": 2.21, "emission_width_at_300_K_eV": 0.65}}, "structure": {"cell": {"a": 4.691, "b": 5.701, "c": 4.884, "beta": 89.98}, "sites": [["Mg", "2e", 0, 0.177, 0.25], ["Mo", "2f", 0.5, 0.6895, 0.25], ["O", "4g", 0.2438, 0.1217, 0.5975], ["O", "4g", 0.2836, 0.3931, 0.0591]], "relaxed_in": "r²SCAN", "starting_structure": "a calculated one from the Materials Cloud three-dimensional crystals database, as copied in the data set Massive Atomic Diversity"}, "ground_state": {"method": "r²SCAN", "program": "our DFT code", "energy_above_hull_meV_per_atom": 6, "magnetic_order": "none"}, "notes_on_the_results": {"notes": ["Aligned by the mean electrostatic potential, HSE06's valence-band top lies 0.74 eV below r²SCAN's, and its conduction-band bottom 0.29 eV above r²SCAN's, whose gap is 2.91 eV with the supercell's settings. Unless it is said below, a deep level stays put while those edges move, so its depth changes by that edge's shift.", "At the level (+1/0) the electron is localised on a single Mo (one with 6 O neighbours). Its energy is taken from the orbital that it fills, in the distorted cell with that orbital empty, since r²SCAN would spread it out, and moves with the conduction-band bottom from r²SCAN to HSE06. It isn't known whether the defect can turn negative, since no starting structure put a second electron into the first one's distortion.", "At a charge of +1, it has 1 O at 1.03 Å. At a charge of 0 the defect has the localised electron. 70% of its orbital is on one Mo, with 12% on one O nearby. The Mo's 6 bonds to O, of 1.76 to 2.16 Å, change by between −0.04 and +0.09 Å.", "At a charge of 0 the defect can capture a hole from the valence-band top, which frees 3.06 eV. The atoms then move, by 1.8 amu^½ Å in mass-weighted distance, and give 0.85 eV to phonons, so the emission peaks at 2.21 eV. Of that relaxation, 0.27 eV is the correction for the cell's size, mostly for the ions' polarisation beyond it. The motion and its forces are only those within the cell. By the forces that set off that motion, the phonons' mean energy is 84 meV, and so the Huang–Rhys factor is 10. That makes the band 0.63 eV wide at half its height in the cold, and 0.65 eV at 300 K. The two states' parabolas cross 1.4 eV up, which is the classical barrier to capture without light. Any error in HSE06's gap passes into these energies. Stiff modes rule the phonons' mean energy, so the Huang–Rhys factor is a lower bound. The hole is taken from its band's edge, though by this method it first traps itself in this crystal, by 0.63 eV, which would lower the zero-phonon line by as much. In our tests in GaN, this method's emission peaks were 0.15 to 0.9 eV too low.", "By this method an electron also traps itself in the perfect crystal, by 0.29 eV, so no more than the rest of its depth binds it to the defect.", "H₂ is taken as no richer than at 1000 K and 1 bar, and all else is at 0 K. Steam and hydrogen's other gaseous compounds are counted only as solids at 0 K, so in a crystal that hydrogen reduces easily the true formation energy is higher. With the Fermi level less than 2.65 eV above the valence-band top its energy is below zero, so it would form until it had pushed the Fermi level back.", "The remaining notes are on the crystal's structure and ground state.", "The crystal lies 6 meV per atom above another structure of this formula, a measured one (COD 2300504) in space group C2/m."]}, "run_times": {"this_property": ["Our DFT code, r²SCAN single point (12 atoms, 72 k-points): 7 s on 4 vCPUs (AMD EPYC).", "Our DFT code, HSE06 single point with band energies (12 atoms, 72 k-points, bands at 5 k-points): 58 s on 16 vCPUs (AMD EPYC).", "Our DFT code, r²SCAN single point with band energies (12 atoms, 160 k-points, bands at 4 k-points): 10 s on 4 vCPUs (AMD EPYC).", "Our DFT code, r²SCAN DFPT Γ-point phonons, permittivity and Born charges with their ground state (12 atoms, 108 k-points, further k-points of its own for the field's response): 21 s on 16 vCPUs (Intel Xeon).", "pydefect, finite-size charge corrections, 20 runs: 2 to 4 s each on 4 vCPUs, summing to 54 s.", "Its runs, timed or not, include those on the perfect crystal, and any on an element, but not those behind its hull of competing phases."]}}